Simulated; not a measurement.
{"formula": "LiCr2AsO6", "space_group": "R3", "property": "orbital make-up of the electronic states", "method": {"name": "r²SCAN+U (U = 1 eV on Cr), with Löwdin's projections of the states", "program": "our DFT code", "known_error": "In our tests on eleven compounds of Cr to Ni, VASP's U, which acts on other orbitals than our DFT code's, gave the d states 1 to 9 points more of the valence edge, in one made the lowest empty state another band's, and moved the d states' centre up by up to 0.4 eV and the anion's p down by up to 0.6 in the five where those were compared, while another choice of orbitals often changes a share by 10 to 60% of itself."}, "notes": ["Our DFT code projects the states on free atoms' orbitals, made orthogonal by Löwdin's method, and our own script averages over energy, so counts and shares are approximate.", "A shell's centre is the mean energy of the middle 80% of its filled states, over all its element's atoms, and its marks are the means around their 10% and 90% points. Its count includes its share of the bonds, so a formally empty shell has one too.", "What a shell has below the lowest energy that is counted, as in the 2s bands of N, O and F, is left out, so its count can be short.", "Energies are from the valence-band top, and states are counted down to −12 eV, or −17 for As 4s. A shell may have gaps between its marks, so its centre is a mean and needn't be a level. Weight in a distant band can pull a mark far out, and the centre too.", "The U lowers the filled states of the shell that it acts on and raises the empty ones, so these figures depend on its size.", "The shares of the highest filled and the lowest empty state are means over any states that are degenerate with them. Those within 0.3 eV can differ, since a flatter band nearby can outweigh that state.", "The rest of the states lies in shells that aren't named, such as most elements' outer s, or in no orbital, as between the atoms. Most metals' empty p shells aren't projected on, so their neighbours' counts and shares take in part of that weight.", "The remaining notes are on the crystal's structure and ground state.", "In our tests on oxides, the gap in r²SCAN with a U missed measured ones by 0.5 eV on average, and was about as often too wide as too narrow.", "r²SCAN+U can choose the wrong magnetic order, or give one to a crystal that really has none."], "values": {"filled_shells": {"Cr 3d": {"electrons_per_atom": 4.1, "centre_eV": -2.22, "lower_mark_eV": -5.6, "upper_mark_eV": -0.3}, "As 4s": {"electrons_per_atom": 0.7, "centre_eV": -9.98, "lower_mark_eV": -10.3, "upper_mark_eV": -5.7}, "As 4p": {"electrons_per_atom": 1.1, "centre_eV": -6.31, "lower_mark_eV": -6.9, "upper_mark_eV": -3.6}, "O 2p": {"electrons_per_atom": 5.0, "centre_eV": -3.62, "lower_mark_eV": -6.6, "upper_mark_eV": -1.5}}, "shares_within_0.3_eV_of_the_valence_band_top_percent": {"Cr 3d": 57, "O 2p": 39, "As 4p": 1, "the rest": 3}, "shares_within_0.3_eV_of_the_conduction_band_bottom_percent": {"Cr 3d": 70, "O 2p": 15, "As 4s": 1, "As 4p": 1, "the rest": 12}, "shares_of_the_highest_filled_state_percent": {"Cr 3d": 54, "O 2p": 42, "the rest": 3}, "shares_of_the_lowest_empty_state_percent": {"Cr 3d": 72, "O 2p": 12, "As 4s": 2, "As 4p": 1, "the rest": 13}, "other_spins_edge_below_the_valence_band_top_eV": 1.46, "other_spins_edge_above_the_conduction_band_bottom_eV": 0.45, "top_and_bottom_have_opposite_spins": false}, "structure": {"cell": {"a": 4.936, "c": 13.543}, "sites": [["Li", "3a", 0, 0, 0], ["Cr", "3a", 0, 0, 0.2145], ["Cr", "3a", 0, 0, 0.7202], ["As", "3a", 0, 0, 0.5247], ["O", "9b", 0.0233, 0.3371, 0.1258], ["O", "9b", 0.0502, 0.6772, 0.282]], "relaxed_in": "r²SCAN+U (U = 1 eV on Cr)", "starting_structure": "a calculated one from the Alexandria database"}, "ground_state": {"method": "r²SCAN+U", "program": "our DFT code", "energy_above_hull_meV_per_atom": 29, "magnetic_order": "ferromagnetic"}, "run_times": {"this_property": ["Our DFT code, r²SCAN+U single point with density of states (10 atoms, 6×6×6 k-mesh, 14×14×14 k-mesh for the density of states, spin-polarised): 64 s on 16 vCPUs (Intel Xeon)."]}}